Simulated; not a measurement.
{"formula": "K2LiHgCl5", "space_group": "Cmc2_1", "property": "orbital make-up of the electronic states", "method": {"name": "r²SCAN+rVV10, with Löwdin's projections of the states", "program": "our DFT code", "known_error": "In our tests on 61 crystals, our DFT code and VASP agreed within 0.05 eV on a centre and 1 point on a share nine times in ten, but another choice of orbitals often changes a share by 10 to 60% of itself, and typically moves a centre by 0.1 eV, or by 0.3 for an early metal's d and 0.7 for a metal's p."}, "notes": ["Our DFT code projects the states on free atoms' orbitals, made orthogonal by Löwdin's method, and our own script averages over energy, so counts and shares are approximate.", "A shell's centre is the mean energy of the middle 80% of its filled states, over all its element's atoms, and its marks are the means around their 10% and 90% points. Its count includes its share of the bonds, so a formally empty shell has one too.", "Energies are from the valence-band top, and states are counted down to −17 eV. A shell may have gaps between its marks, so its centre is a mean and needn't be a level. Weight in a distant band can pull a mark far out, and the centre too.", "The shares of the highest filled and the lowest empty state are means over any states that are degenerate with them. Those within 0.3 eV can differ, since a flatter band nearby can outweigh that state.", "These states are calculated without spin–orbit coupling, which would split Hg 5d.", "The remaining notes are on the crystal's structure and ground state.", "The gap of a halide in r²SCAN+rVV10 is typically 25 to 35% too narrow, by our tests."], "caution": "Some of these results are doubtful; see the notes after them.", "values": {"filled_shells": {"K 3p": {"electrons_per_atom": 6.0, "centre_eV": -11.21, "lower_mark_eV": -11.3, "upper_mark_eV": -11.1}, "Hg 5d": {"electrons_per_atom": 10.0, "centre_eV": -5.06, "lower_mark_eV": -5.4, "upper_mark_eV": -3.3}, "Cl 3p": {"electrons_per_atom": 5.7, "centre_eV": -1.25, "lower_mark_eV": -2.9, "upper_mark_eV": -0.3}}, "shares_within_0.3_eV_of_the_valence_band_top_percent": {"Cl 3p": 87, "Hg 5d": 11, "the rest": 1}, "shares_within_0.3_eV_of_the_conduction_band_bottom_percent": {"Cl 3p": 30, "Hg 5d": 1, "the rest": 70}, "shares_of_the_highest_filled_state_percent": {"Cl 3p": 85, "Hg 5d": 14, "the rest": 1}, "shares_of_the_lowest_empty_state_percent": {"Cl 3p": 26, "Hg 5d": 1, "the rest": 73}}, "structure": {"cell": {"a": 4.137, "b": 17.414, "c": 12.636}, "sites": [["K", "4a", 0, 0.1077, 0], ["K", "4a", 0, 0.1292, 0.3755], ["Li", "4a", 0, 0.4413, 0.2504], ["Hg", "4a", 0, 0.209, 0.6668], ["Cl", "4a", 0, 0.0593, 0.6567], ["Cl", "4a", 0, 0.287, 0.0246], ["Cl", "4a", 0, 0.3091, 0.3159], ["Cl", "4a", 0, 0.3535, 0.6841], ["Cl", "4a", 0, 0.4967, 0.9084]], "relaxed_in": "r²SCAN+rVV10", "starting_structure": "a calculated one from the Alexandria database"}, "ground_state": {"method": "r²SCAN+rVV10", "program": "our DFT code", "energy_above_hull_meV_per_atom": 11, "magnetic_order": "none"}, "notes_on_the_results": {"notes": ["The highest energy at which K 3p holds most of the states is −11.00 eV, and the next band begins 5.50 eV above that.", "The rest of the states lies in shells that aren't named, such as most elements' outer s, or in no orbital, as between the atoms. At the conduction-band bottom it is so large that the named shells are a poor description. Most metals' empty p shells aren't projected on, so their neighbours' counts and shares take in part of that weight."]}, "run_times": {"this_property": ["Our DFT code, r²SCAN+rVV10 single point with density of states (18 atoms, 108 k-points, 980-point k-mesh for the density of states): 69 s on 16 vCPUs (AMD EPYC)."]}}